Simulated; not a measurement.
{"formula": "PbSe", "space_group": "Fm-3m", "property": "Seebeck coefficient against doping and temperature", "of": {"carriers": "electrons"}, "method": {"name": "Boltzmann equation at a constant relaxation time, on r²SCAN's bands with spin–orbit coupling and without rVV10", "program": "The DFT code and BoltzTraP2 26.3.1", "known_error": "In our tests on six undoped semimetals at 300 K, it had the wrong sign in four, and missed the measured coefficients by 9 to 177 μV/K. In later tests with the DFT code on ScAs and WSi₂, whose bands overlap by over 1 eV, it had the right signs, and missed their small coefficients by up to 7 μV/K. In our tests on 18 doped crystals with gaps under 1 eV in r²SCAN, it missed 76 measured coefficients by 24 μV/K in the median, and nine in ten by under 100. The valence and conduction bands come so close near the Fermi level that the interpolation may not follow them, which our checks wouldn't show. That can put the mean conductivities about 10% off, the first set's mean coefficients about 10% or 10 μV/K, whichever is more, and the other values perhaps further."}, "notes": ["The undoped values hang on the gap, and the coefficient above all on the assumption that electrons and holes have the same relaxation time.", "Each mass is that of one parabolic band with as many electrons and the same conductivity or Seebeck coefficient. Those are of the electrons alone, and count the undoped crystal's own among them.", "While one sign of carrier conducts, the coefficient depends on how the relaxation time changes with energy, and not on its length. The second set of values has scattering in proportion to the density of states, which in doped crystals missed measurements by more, nearly always falling short, and sometimes had the wrong sign.", "Doping only moves the Fermi level in the static crystal's bands, which is crude at 10²¹ per cm³. Phonon drag and polarons are left out, and whether the crystal can be so doped or so heated isn't calculated.", "The remaining notes are on the crystal's structure and ground state.", "Without spin–orbit coupling, the gap in r²SCAN+rVV10 of a compound of Pb, Bi or Po can be far wider than the real one, as it is in PbTe and Bi₂Te₃.", "With spin–orbit coupling a gap in r²SCAN+rVV10 is usually too narrow, so it needn't be nearer the real one than the gap without."], "caution": "Some of these results are doubtful; see the notes after them.", "structure": {"cell": {"a": 6.14}, "sites": [["Pb", "4a", 0, 0, 0], ["Se", "4b", 0.5, 0.5, 0.5]], "relaxed_in": "r²SCAN+rVV10", "starting_structure": "a calculated one from the Materials Project"}, "values": {"net_doping_per_cm3": [1e+18, 1e+19, 1e+20, 1e+21], "seebeck_coefficient_microvolt_per_K": {"300 K": [-168, -108, -51, null], "600 K": [-42, -163, -102, null], "900 K": [-11, -91, -146, null]}, "seebeck_coefficient_with_scattering_by_density_of_states_microvolt_per_K": {"300 K": [-78, -17, -7, null], "600 K": [-21, -43, -17, null], "900 K": [-21, -31, -29, null]}, "conductivity_over_relaxation_time_1e18_per_ohm_m_s": {"300 K": [0.51, 2.8, 16, null], "600 K": [1.5, 2.6, 15, null], "900 K": [3.7, 4.1, 15, null]}, "undoped_seebeck_coefficient_microvolt_per_K": {"300 K": -6, "600 K": -7, "900 K": -1}, "undoped_seebeck_coefficient_with_scattering_by_density_of_states_microvolt_per_K": {"300 K": -11, "600 K": -14, "900 K": -19}, "undoped_conductivity_over_relaxation_time_1e18_per_ohm_m_s": {"300 K": 0.3, "600 K": 1.4, "900 K": 3.7}, "undoped_carriers_of_each_sign_per_cm3": {"300 K": 3.4e+17, "600 K": 2.9e+18, "900 K": 1.1e+19}, "fermi_level_above_the_conduction_band_bottom_eV": {"300 K": [0.01, 0.1, 0.27, null], "600 K": [-0.01, 0.06, 0.25, null], "900 K": [0.0, 0.03, 0.22, null]}, "conductivity_mass_in_electron_masses": {"300 K": [0.066, 0.099, 0.17, null], "600 K": [0.11, 0.12, 0.18, null], "900 K": [0.15, 0.15, 0.19, null]}, "seebeck_mass_in_electron_masses": {"300 K": [0.12, 0.18, 0.37, null], "600 K": [0.21, 0.24, 0.4, null], "900 K": [0.31, 0.32, 0.44, null]}, "highest_power_factor_over_relaxation_time_1e10_W_per_m_K2_s": {"300 K": 5.9, "600 K": 23, "900 K": 50}, "doping_at_that_power_factor_per_cm3": {"300 K": 5e+20, "600 K": 5e+20, "900 K": 6e+20}, "seebeck_coefficient_at_that_power_factor_microvolt_per_K": {"300 K": -32, "600 K": -63, "900 K": -91}, "with_a_coefficient_of_at_least_100_microvolt_per_K": {"highest_power_factor_over_relaxation_time_1e10_W_per_m_K2_s": {"300 K": 3.4, "600 K": 16, "900 K": 46}, "doping_at_that_power_factor_per_cm3": {"300 K": 1e+19, "600 K": 1e+20, "900 K": 4e+20}, "seebeck_coefficient_at_that_power_factor_microvolt_per_K": {"300 K": -100, "600 K": -101, "900 K": -101}}, "gap_of_these_bands_eV": 0.05}, "ground_state": {"method": "r²SCAN+rVV10", "program": "dft", "energy_above_hull_meV_per_atom": 0, "magnetic_order": "none"}, "notes_on_the_results": {"notes": ["The undoped crystal's own electrons and holes change the coefficient by 10 μV/K or more up to 10¹⁸ per cm³ at 300 K, up to 10¹⁹ at 600 K and up to 10¹⁹ at 900 K, and the second set's often at heavier doping and lower temperature too. Those values hang on the gap, and on giving electrons and holes the same relaxation time. r²SCAN usually makes a gap too narrow. HSE06 gives these bands a gap of 0.14 eV.", "The bands have a gap of 0.05 eV, against a gap of 0.60 eV without spin–orbit coupling. A narrow gap or an overlap can change much with the method, and these results with it.", "Within 0.3 eV of their bottom, the conduction bands have minima at L (4 valleys). Valleys with a barrier of under 15 meV between them count as one. Where two bands cross, the interpolation can make the crossing look like a valley.", "The sums count the calculated bands' states within 1.2 eV of the band edges, with BoltzTraP2's limit on the Fermi function's argument (fd._FD_XMAX) set to 60. For the second set, our script finds the mean squared velocity at each energy in bins of 0.005 meV, on up to eight randomly shifted k-meshes.", "BoltzTraP2 interpolated the bands from 139 k-points that symmetry leaves distinct, and misses further points near the edges by about 1 meV. As a check, the sums were repeated with those further points in the interpolation, and on a coarser mesh of the interpolated bands, each time with other random shifts. That changes the given tables of Seebeck coefficients and conductivities by 2% or less, with a coefficient's size taken as at least 86 μV/K and at most 500.", "A null Seebeck coefficient at one doping is where the Fermi level would lie over 0.5 eV beyond the gap, which wasn't calculated.", "The highest power factor is sought among the dopings of 10¹⁷ to 10²¹ per cm³ that give the coefficient the carriers' own sign, and leave the Fermi level within 0.5 eV of the gap. At 300, 600 and 900 K it is still rising at one of those limits. At 300, 600 and 900 K its coefficient is under 100 μV/K in size, so the carriers' own conduction of heat would leave a poor thermoelectric.", "The remaining notes are on the crystal's structure and ground state.", "The crystal's relaxation began in space group Pnma with 8 atoms in the primitive cell, and ended within 0.03 Å of the higher symmetry of space group Fm-3m.", "An estimate puts this formula's other structure higher. It rests on a stored DFT result in the DFT code's r²SCAN+rVV10."]}, "run_times": {"this_property": ["r²SCAN single point, 2 runs (2 atoms): 3 s (6×6×6 k-mesh) and 4 s (9×9×9 k-mesh) on 4 vCPUs (AMD EPYC).", "r²SCAN single point with band energies, 2 runs (2 atoms, 7×7×7 k-mesh): 3 s (bands at 73 k-points) and 3 s (bands at 3 k-points) on 4 vCPUs (AMD EPYC).", "r²SCAN+SOC single point with band energies, 4 runs (2 atoms, 7×7×7 k-mesh): from 4 s (bands at 24 k-points) to 9 s (bands at 35 k-points) on 4 vCPUs (AMD EPYC), summing to 26 s.", "BoltzTraP2, band interpolation and Boltzmann transport, 3 runs (2 atoms, 2 bands): from 18 s (163 irreducible k-points) to 22 s (139 irreducible k-points) on 4 vCPUs (AMD EPYC), summing to 61 s.", "BoltzTraP2, band interpolation and search for valleys (2 atoms, 2 bands, 139 irreducible k-points): 14 s on 4 vCPUs (Intel Xeon).", "Together these used 7.6 vCPU-minutes."]}}